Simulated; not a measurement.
{"formula": "PuSe2Cl4", "space_group": "P-1", "property": "plasma frequency and Fermi velocity", "method": {"name": "r²SCAN+rVV10", "program": "The DFT code and BoltzTraP2 26.3.1", "known_error": "In our tests on 28 metals, its plasma frequencies missed the measured ones by 13% in the median and were mostly too high, most of all in the magnets Fe and FeSn, at 1.7 and 2.6 times the measured."}, "notes": ["BoltzTraP2 interpolated the bands from 11249 irreducible k-points. The sums over the Fermi surface are at 300 K, without spin–orbit coupling. The plasma frequency is Drude's, unscreened. All electrons are taken to have one mean free path λ, which isn't calculated. Correlations that make electrons heavier are left out.", "In reality an actinide's 5f bands are much changed by spin–orbit coupling and by correlation, which are left out, so these figures are only a rough guide wherever those bands reach the Fermi level.", "These are the figures of the magnetic order that is given, and can change much with that order.", "The remaining notes are on the crystal's structure and ground state.", "A partly filled 5f shell has several states in r²SCAN, and a calculation can end in one that is up to 0.1 eV per atom above the lowest, with another gap and another ranking of the magnetic orders.", "r²SCAN+rVV10 can give a metal moments that are too large, or that the real one lacks, and can choose the wrong order."], "caution": "Some of these results are doubtful; see the notes after them.", "values": {"plasma_frequency_eV": 2.11, "rms_fermi_velocity_1e5_m_per_s": 2.15, "resistivity_times_mean_free_path_1e-16_ohm_m2": 47.2, "lowest_plasma_frequency_eV": 0.24, "highest_plasma_frequency_eV": 3.62, "resistivity_times_mean_free_path_along_best_axis_1e-16_ohm_m2": 17.0, "resistivity_times_mean_free_path_along_worst_axis_1e-16_ohm_m2": 562, "spin_polarisation_of_current_percent": -35}, "structure": {"cell": {"a": 3.923, "b": 6.928, "c": 8.039, "alpha": 86.14, "beta": 77.74, "gamma": 90.96}, "sites": [["Pu", "1a", 0, 0, 0], ["Se", "2i", 0.2571, 0.4043, 0.4858], ["Cl", "2i", 0.1735, 0.9141, 0.6897], ["Cl", "2i", 0.4613, 0.7402, 0.0708]], "relaxed_in": "r²SCAN+rVV10", "starting_structure": "a calculated one from the Alexandria database"}, "ground_state": {"method": "r²SCAN+rVV10", "program": "dft", "energy_above_hull_meV_per_atom": 135, "magnetic_order": "ferromagnetic", "kind_of_order_is_decided_in_this_method": false}, "notes_on_the_results": {"notes": ["The plasma frequency is 3.62 eV along a, 0.42 at 4° from b and 0.24 at 4° from the normal to the ab plane, with a root mean square of 2.11.", "The resistivity times λ is 17.0 × 10⁻¹⁶ Ω m² along a, 361 at 8° from [011] and 562 at 13° from [01−1], with a harmonic mean of 47.2.", "The mean plasma frequency is 1.20 eV for the majority spin and 1.73 eV for the minority spin, which add in squares. In these sums the two spins have 1.02 and 0.09 states per eV and atom, with root-mean-square velocities of 1.28 and 6.09 × 10⁵ m/s. With one relaxation time, the current's spin polarisation is 35%, in favour of the minority spin.", "Its free electrons move almost only along one direction. Such a metal often opens a gap by a Peierls distortion, which needs a larger cell or less symmetry than the relaxation allows.", "The remaining notes are on the crystal's structure and ground state.", "Started from a learned potential's guess instead, DFT relaxes the crystal into another form, with space group P-1 and 28.61 Å³ per atom, which is 25 meV per atom lower, and which the energy above the hull doesn't count.", "The ground state's moments on plutonium are the spins alone, without the orbital moments that spin–orbit coupling brings. The real moments on plutonium, and their order, may be quite different, or they may vanish.", "The magnetic order is undecided, since the lowest states are too close to rank with confidence.", "r²SCAN puts the filled 5f levels of plutonium too high and the empty ones too low, which can close a gap, and then makes its magnetic order unreliable. Such salts are usually insulators, so the real crystal may well have a gap."]}, "run_times": {"this_property": ["r²SCAN+rVV10 single point with band energies, 26 runs (7 atoms, 576 k-points, spin-polarised): from 60 s (bands at 320 k-points) to 5.5 min (bands at 865 k-points) on 16 vCPUs, summing to 85 min.", "BoltzTraP2, band interpolation and Boltzmann transport, 3 runs (7 atoms, 5 bands): from 3 s (182 irreducible k-points) to 8 s (1,382 irreducible k-points) on 4 vCPUs (Intel Xeon), summing to 14 s.", "BoltzTraP2, band interpolation and Boltzmann transport, 2 runs (7 atoms, 5 bands): 28 s (3,962 irreducible k-points) and 4.5 min (11,249 irreducible k-points) on 32 vCPUs (AMD EPYC).", "Together these used 25 vCPU-hours."]}}